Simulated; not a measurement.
{"formula": "Ni2Pd3", "space_group": "C2/c", "property": "magnetocrystalline anisotropy and orbital moments", "method": {"name": "r²SCAN with spin–orbit coupling, in the projected form, by second variation, summed by tetrahedra, without the spins' canting", "program": "dft", "known_error": "On 20 ferromagnetic metals in our tests, given their measured structures and orders, it had the measured easy direction for 16 and the anisotropy constant within a factor of two for 10, but another order can reverse its sign. r²SCAN has no unique form for spins that can tilt. On 60 random magnets with small cells, in the DFT code but with smearing, older PAW data and coarser k-meshes, the spin–orbit part in its multicollinear form, which we trust less, differed from the projected form's by a median of 21%, and had the other sign for 6."}, "notes": ["The anisotropy is for 0 K, and includes the dipolar energy. We haven't tested the orbital moments against measurements.", "An element's sites are numbered as they come in the structure.", "The remaining notes are on the crystal's structure and ground state.", "r²SCAN can give a metal moments that are too large, or that the real one lacks, and can choose the wrong order."], "caution": "Some of these results are doubtful; see the notes after them.", "structure": {"cell": {"a": 4.634, "b": 13.244, "c": 4.672, "beta": 110.18}, "sites": [["Ni", "4e", 0, 0.0521, 0.25], ["Ni", "4e", 0, 0.6493, 0.25], ["Pd", "4e", 0, 0.2456, 0.25], ["Pd", "4e", 0, 0.454, 0.25], ["Pd", "4e", 0, 0.8562, 0.25]], "relaxed_in": "r²SCAN", "starting_structure": "a calculated one from the Alexandria database"}, "values": {"anisotropy_constant_MJ_per_m3": 0.036, "anisotropy_energy_meV_per_magnetic_atom": 0.0077, "easy_axis": "[1 0 0.06]", "hard_axis": "[0.30 0 1]", "direction_is_clear_of_the_k_point_error": false, "spin_magnetisation_T": 0.48, "orbital_moments_μB": {"spins along [1 0 0.06]": {"Ni1": 0.074, "Ni2": 0.079, "Pd1": 0.024, "Pd2": 0.033, "Pd3": 0.023}, "spins along b": {"Ni1": 0.069, "Ni2": 0.074, "Pd1": 0.028, "Pd2": 0.03, "Pd3": 0.025}}}, "ground_state": {"method": "r²SCAN", "program": "dft", "energy_above_hull_meV_per_atom": 47, "magnetic_order": "ferromagnetic"}, "notes_on_the_results": {"notes": ["Spin–orbit coupling is added to the collinear state by second variation. In r²SCAN the spin moments within atomic spheres are Ni1 1.06, Ni2 1.09, Pd1 0.26, Pd2 0.27, Pd3 0.27 μB.", "The easiest direction comes out as [1 0 0.06]. Spins along b cost 0.0077 meV per magnetic atom more, and along [0.30 0 1], the hardest, 0.0757. The barrier between the first two is K = 0.036 MJ/m³, to within about 0.044 from the k-points and how they are summed. K is too near its error, so which direction is easier isn't settled.", "In meV per magnetic atom, the energy along b less that along [1 0 0.06] is made of −0.0124 from spin–orbit coupling in second variation with smearing, +0.0184 from removing the smearing and +0.0017 from the dipolar fields between the atoms (without a sample's shape). Half the change in each element's spin–orbit energy is Ni −0.0217, Pd +0.0087. That splits what two elements cause together equally between them, and would add up to the first part if second order were exact. The shares leave out what removing the smearing adds, so they are at best a rough guide to which element causes the anisotropy.", "Orbital moments are means over a site's atoms, projected on orthogonalised (Löwdin) atomic orbitals, in second variation, and positive where parallel to the atom's spin.", "The anisotropy field 2|K|/M would be 0.192 T and the hardness 0.45, but no field, magnetic hardness or energy product is given as a value, since K's sign isn't settled.", "The dipolar part is summed over the spin density of the run without spin–orbit coupling. It leaves out each atom's field on itself, taking an atom to be all the points that lie nearest to it. With touching spheres as the atoms, it would be +0.0016 meV per magnetic atom, in place of +0.0017.", "In its projected form, r²SCAN sees the spin density only along the direction that is being tested, so a tilt of the spins away from that direction has no exchange field. Symmetry lets the spins cant when they lie along some of these directions. The projected form leaves out the energy of that canting, which can exceed the whole anisotropy, and reverse its sign.", "The finest k-mesh has 2,688 points. The directions' energies are summed on it by tetrahedra, which have no smearing but converge more slowly with the k-mesh. The density, the spin and orbital moments and the elements' shares have a Gaussian smearing of 0.1 eV. The PAW data and the cutoff, of 528 eV, are the defaults of the DFT code."]}, "run_times": {"this_property": ["r²SCAN single point (10 atoms, 336 k-points, spin-polarised): 52 s on 8 vCPUs (Intel Xeon).", "NumPy and SciPy, dipolar sum over the spin density: 4 s on 8 vCPUs (Intel Xeon).", "r²SCAN single point with force-theorem magnetic anisotropy, continued from the converged state (10 atoms, 336 k-points, 2,688-point k-mesh for the non-self-consistent bands, spin-polarised): 5.2 min on 8 vCPUs (Intel Xeon).", "Together these used 49 vCPU-minutes."]}}